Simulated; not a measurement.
{"formula": "Li4VTe3O12", "space_group": "P2", "property": "band gap", "method": {"name": "HSE06, without phonons or spin–orbit coupling, but for the values that name the coupling", "program": "dft", "known_error": "In our tests on seven magnetic oxides of Ti or V, HSE06's gap was 0.9 to 2.2 eV wider than the measured one."}, "notes": ["Whether the gap is direct is judged in the zone of the magnetic cell, which is twice as large as the crystal's primitive cell and folds its bands.", "HSE06 can hold up moments and open a false gap in a compound that is really a metal, as many with one d electron or a mixed valence are.", "That is with the moments along c, and is only an estimate, since a magnet's band edges may be other states in the two methods.", "The remaining notes are on the crystal's structure and ground state.", "r²SCAN can choose the wrong magnetic order, or give one to a crystal that really has none."], "structure": {"cell": {"a": 4.961, "b": 8.752, "c": 5.117, "beta": 94.59}, "sites": [["Li", "1a", 0, 0, 0], ["Li", "1b", 0, 0.3951, 0.5], ["Li", "1c", 0.5, 0.8191, 0], ["Li", "1d", 0.5, 0.5265, 0.5], ["V", "1a", 0, 0.5885, 0], ["Te", "1b", 0, 0.7659, 0.5], ["Te", "1c", 0.5, 0.2943, 0], ["Te", "1d", 0.5, 0.0922, 0.5], ["O", "2e", 0.1947, 0.5963, 0.6845], ["O", "2e", 0.2152, 0.7396, 0.2001], ["O", "2e", 0.2102, 0.9121, 0.6977], ["O", "2e", 0.265, 0.4406, 0.1418], ["O", "2e", 0.282, 0.1357, 0.1454], ["O", "2e", 0.294, 0.2677, 0.6627]], "relaxed_in": "r²SCAN", "starting_structure": "a calculated one from the Alexandria database"}, "values": {"band_gap_eV": 2.35, "gap_type": "indirect", "least_direct_gap_eV": 2.42, "band_gap_with_spin_orbit_eV": 2.35, "sizes_of_the_largest_moments_within_atomic_spheres_μB": {"V": 0.8}}, "ground_state": {"method": "r²SCAN", "program": "dft", "energy_above_hull_meV_per_atom": 71, "band_gap_eV": 0.8, "band_gap_with_spin_orbit_eV": 0.8, "magnetic_order": "antiferromagnetic"}, "notes_on_the_results": {"notes": ["Spin–orbit coupling doesn't change the gap in r²SCAN on this structure, and so is taken not to change HSE06's.", "The remaining notes are on the crystal's structure and ground state.", "Another structure of this formula, one from the Materials Project in space group P1, lies 6 meV per atom below the crystal."]}, "run_times": {"this_property": ["HSE06 single point with band energies (40 atoms, 20 k-points, bands at 5 k-points, spin-polarised): 2.8 min on 16 vCPUs (Intel Xeon)."]}}